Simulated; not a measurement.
{"step": "CH2C* → CHC* + H*", "face": "PtSi(011)", "about": "Part of a network of reactions for the thermal atomic layer deposition of PtSi on itself. The slab was cut from the crystal at rev-vdW-DF2's lattice (a = 5.657, b = 3.626, c = 5.967 Å), and is 8.2 Å thick, with its lowest 50% of atoms held and Si outermost. In rev-vdW-DF2 it had the lowest surface energy of 37 endings of 9 low-index faces that aren't polar, each in its smallest cell, at chemical potentials midway between those of the film's equilibria with its two neighbouring solids. In rev-vdW-DF2's tests of this slab with Cl, CO and an adatom, a finer k-mesh than the energies' moved an energy of adsorption by up to 0.02 eV (1.4%), and more held layers by 0.11 eV (9.7%), where the percentages are of those energies' mean size.", "method": "Plane-wave PAW DFT in our DFT code. rev-vdW-DF2 made the structures and vibrations, from starts that learned potentials proposed, and r²SCAN+rVV10, optB88-vdW and RPBE are single points on those structures. optB88-vdW is close kin to rev-vdW-DF2, so their agreement shows little, and RPBE has no dispersion, so it binds large fragments too weakly. A star marks what is adsorbed. Each fragment is alone in its cell on a clean face, where a film that grows is crowded and rough. Energies are electronic, with no zero-point energy unless they say so. The slab is Pt48Si48, with its lowest 48 atoms held, in a cell of 1.58 nm² by 25 Å, with a dipole correction. Its k-mesh is 2×2 shifted for structures and 2×2 shifted for energies, which are extrapolated from a Gaussian smearing of 0.2 eV. Each energy had a search for lower electronic states. rev-vdW-DF2's also tested for a magnet, and the other methods have spin only where it found one. Wavenumbers are with the slab held still, so by the reduced mass the stretch of a bond to one of its atoms is too low, by up to about half where that atom is much the lighter. Reactants and products are each at their lowest found, and apart, from runs that aren't among those timed here. Atoms count as bonded within 1.22 times the sum of their covalent radii plus 0.1 Å, and hollows of different stacking aren't told apart.", "search": "The learned potential PET-MAD began 18 scans and 40 guesses with the bonds half made, and refined the lowest, which it also tried at 24 other places. Another learned potential climbed from 32 copies of the lowest tops. DFT tried 1 of the lowest paths, and a lower one may exist. Moves between sites and conformers are taken to be faster than the step. One calculator jumped between all these structures, which is the likely cause of any warning on its trajectory's energy.", "known_errors": ["Against 15 barriers of small molecules on Ru, Rh, Ir and NiAl, derived from measurements (three are those of functionals that match molecular beams, one of them RPBE), the mean absolute error was 0.41 eV (46% of the mean size) in rev-vdW-DF2, 0.50 (55%) in r²SCAN+rVV10, 0.35 (39%) in optB88-vdW and 0.16 (18%) in RPBE. On average rev-vdW-DF2 put the 7 from the gas 0.56 eV (77%) too low, the 5 splittings on the surface 0.29 eV (31%) too low and the 3 recombinations 0.28 eV (22%) too high. In rev-vdW-DF2, 29 differences between them of over 0.2 eV (0.87 on average) were 58% off, and 86% had the right sign. So rev-vdW-DF2 missed our pass mark (0.2 eV and 25%, with differences under 50% off and 85% right in sign). RPBE met it. Trends between faces are barely tested. No measured case had a halogen, a precursor or a large ligand, or was on Mo or a silicide.", "A random 162 steps were searched again on PET-MAD alone, about three times as hard and from another seed. In rev-vdW-DF2 its top was over 0.1 eV lower (about 14% of a typical barrier) in 24, and that much higher in 11. Only 10 of the lower ones were converged saddles that lead to the products, and those were at most 0.5 eV lower.", "As a test of the program alone, VASP made r²SCAN+rVV10 single points on the same structures for 1099 steps of smaller fragments without spin. Its barriers differed from our DFT code's by a mean 0.004 eV (0.6% of their mean size), and by at most 0.03."], "outcome": "The top is a saddle that was converged on DFT's forces, with a negative curvature along its mode. DFT relaxations from its two sides gave the structures before and after it. Those could stop at 0.05 eV/Å, so either may be a shelf and no true minimum.", "top_above_the_reactants_eV": {"rev-vdW-DF2": 0.81, "r²SCAN+rVV10": 0.79, "optB88-vdW": 0.86, "RPBE": 0.88, "range": "0.09 eV, 11% of their mean size (0.07 eV without RPBE)"}, "reaction_energy_eV": {"rev-vdW-DF2": -0.18, "r²SCAN+rVV10": -0.32, "optB88-vdW": -0.2, "RPBE": -0.2, "range": "0.14 eV, 62% of their mean size (0.14 eV without RPBE)", "signs": "agree"}, "rates": {"about": "By transition-state theory, at kT/h over the highest in free energy of the top and the two sides, with no tunnelling, diffusion or count of equivalent paths. Where two fragments meet, a constant is per site, and is to be multiplied by both coverages. The adsorbate's atoms vibrate harmonically on a rigid slab, with imaginary modes and those under 50 cm⁻¹ raised to that, which understates the entropy of what is loosely bound.", "°C": [200, 300, 400], "forward": {"rev-vdW-DF2_zero_point_change_to_the_top_eV": -0.18, "rev-vdW-DF2_prefactor_over_the_top_at_300_°C_per_s": "9.8e+12", "log10_rate_constant_per_s": {"rev-vdW-DF2": [6.2, 7.4, 8.3], "r²SCAN+rVV10": [6.5, 7.7, 8.5], "optB88-vdW": [5.7, 7.1, 8.0], "RPBE": [5.5, 6.9, 7.8], "range": [1.0, 0.8, 0.7], "range_without_RPBE": [0.8, 0.6, 0.5]}}, "backward": {"rev-vdW-DF2_zero_point_change_to_the_top_eV": -0.07, "rev-vdW-DF2_prefactor_over_the_top_at_300_°C_per_s": "1.6e+12", "log10_rate_constant_per_s": {"rev-vdW-DF2": [2.3, 4.1, 5.3], "r²SCAN+rVV10": [1.1, 3.0, 4.4], "optB88-vdW": [1.6, 3.5, 4.8], "RPBE": [1.4, 3.3, 4.6], "range": [1.2, 1.1, 0.9], "range_without_RPBE": [1.2, 1.1, 0.9]}}}, "in_rev-vdW-DF2": {"apart": {"CH2C*": "C to 2 Si", "CHC*": "C to 1 Si", "H*": "H to 1 Si"}, "along_the_path": {"before": {"eV_against_the_top_on_the_structures_mesh": -0.8, "parting_C2–H3_Å": 1.09, "bonded": "C to 1 Pt and 1 Si"}, "top": {"eV_against_the_top_on_the_structures_mesh": 0.0, "parting_C2–H3_Å": 1.35, "bonded": "C to 1 Si; H to 1 Si"}, "after": {"eV_against_the_top_on_the_structures_mesh": -1.0, "parting_C2–H3_Å": 4.17, "bonded": "C to 1 Si; H to 1 Si"}}, "at_the_top": {"bonds_to_the_slab_Å": {"C1–Si(s)": [1.82], "H3–Si(s)": [1.78]}, "own_bonds_Å": {"C1–C2": 1.27, "C2–H3": 1.35, "C2–H4": 1.09}, "bader_charge_e": -0.91, "bader_charges_e": {"C1": -0.77, "C2": -0.15, "H3": -0.11, "H4": 0.12}, "work_function_eV": {"clean": 5.07, "with_it": 4.91}, "largest_move_of_a_slab_atom_Å": 0.12, "wavenumbers_cm-1": "716i 83 217 285 386 512 549 848 950 1279 1752 3156", "structure_Å": "C1 0.00 0.00 1.64; C2 -0.78 -0.76 2.30; H3 -1.75 -1.38 1.58; H4 -0.92 -1.11 3.32; Si(s) 0.17 0.59 -0.07; Si(s) -2.27 -1.93 -0.02"}}, "doubts": ["Some of these results are doubtful; see the notes after them."], "notes_on_the_results": {"doubts": ["CH2C* moves an atom of the slab by 1.03 Å, so it doesn't simply lie on the face as that was cut."]}, "run_times": ["a search for a fragment's poses with the learned potential PET-MAD (100 atoms): 173 s on 16 vCPUs (AMD EPYC).", "a search for a step's saddles with the learned potential PET-MAD (100 atoms): 1,269 s on 16 vCPUs (Intel Xeon).", "rev-vdW-DF2 search for a saddle and its ends in our DFT code, with the learned potential PET-MAD choosing the steps (100 atoms): 1,072 s on 16 vCPUs (Intel Xeon).", "rev-vdW-DF2 relaxation of a slab in our DFT code (96 atoms): 43 s on 16 vCPUs (AMD EPYC).", "rev-vdW-DF2 single point on a slab in our DFT code, with a search for lower electronic states, 3 runs (96 to 100 atoms): 25 to 736 s each on 16 vCPUs (AMD EPYC, Intel Xeon).", "r²SCAN+rVV10 single point on a slab in our DFT code, with a search for lower electronic states, 2 runs (96 to 100 atoms): 137 to 726 s each on 16 vCPUs (AMD EPYC, Intel Xeon).", "optB88-vdW single point on a slab in our DFT code, with a search for lower electronic states, 2 runs (96 to 100 atoms): 42 to 106 s each on 16 vCPUs (AMD EPYC, Intel Xeon).", "RPBE single point on a slab in our DFT code, with a search for lower electronic states, 2 runs (96 to 100 atoms): 25 to 101 s each on 16 vCPUs (AMD EPYC, Intel Xeon).", "searches for saddles and their ends with a learned potential, and not DFT (100 atoms): 16 s on one shared H100.", "rev-vdW-DF2 force constants of an adsorbate by finite differences in our DFT code (100 atoms): 740 s on 16 vCPUs (Intel Xeon)."]}